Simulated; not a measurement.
{"formula": "Li4PdGeO6", "space_group": "C2", "property": "spin–orbit splittings at the band edges", "method": {"name": "r²SCAN with spin–orbit coupling", "program": "dft", "known_error": "In our tests on 11 semiconductors with no atom heavier than tellurium, r²SCAN's split-off energies were typically 5% under the measured ones (in Carrier and Wei, arXiv:cond-mat/0403409), while its gaps are usually too narrow, and its spin splittings have had only one test against measurement (Sakano et al., arXiv:1205.3005)."}, "notes": ["The bands, and so the gap, were made self-consistent with spin–orbit coupling, with no atom moved.", "Coordinates of k are in the reciprocal axes of the conventional cell.", "The remaining notes are on the crystal's structure and ground state.", "In our tests on compounds of Rh, Ir, Pd, Pt or Au with oxygen or a halogen, the gap in r²SCAN was typically 30 to 50% narrower than HSE06's, which may itself be too wide."], "structure": {"cell": {"a": 5.036, "b": 8.715, "c": 5.054, "beta": 109.6}, "sites": [["Li", "2a", 0, 0, 0], ["Li", "2a", 0, 0.3241, 0], ["Li", "2a", 0, 0.6672, 0], ["Li", "2b", 0, 0.1629, 0.5], ["Pd", "2b", 0, 0.8299, 0.5], ["Ge", "2b", 0, 0.4961, 0.5], ["O", "4c", 0.2224, 0.6557, 0.7299], ["O", "4c", 0.2359, 0.4896, 0.2746], ["O", "4c", 0.243, 0.3438, 0.7281]], "relaxed_in": "r²SCAN", "starting_structure": "a calculated one from the Open Quantum Materials Database"}, "values": {"r²SCAN_gap_without_the_coupling_eV": 2.37, "r²SCAN_gap_with_the_coupling_eV": 2.37, "valence_top_at": "near k = (0.06, 1, −0.01)", "conduction_bottom_at": "near k = (0.08, 1, 0.44)", "valence_spin_splitting_meV": 12, "valence_spin_splitting_coefficient_α_eV_Å": 0.08, "conduction_spin_splitting_meV": 7, "conduction_spin_splitting_coefficient_α_eV_Å": "under 0.05"}, "ground_state": {"method": "r²SCAN", "program": "dft", "energy_above_hull_meV_per_atom": 0, "magnetic_order": "none"}, "notes_on_the_results": {"notes": ["Without the coupling, neither edge is a threefold level that lies clear of the other bands, so no split-off energy is given.", "Spins at the valence edge: the band's two branches lie 12 meV apart. The edge lies 0.070 Å⁻¹ from the zone-boundary point k = (0, 1, 0), where time reversal makes them meet, and 2.5 meV higher than the band there. Near that point they part by 2αk, with a linear coefficient α of 0.08 eV Å roughly along [3 0 −1], 0.07 along [1 0 2], and next to nothing at right angles to both. The spins turn the opposite way to k as k goes round the point, in Dresselhaus's pattern. Their component along any one axis makes up at most 61% of their squared length, with each direction of k weighted by its splitting squared. Rashba's pattern makes up 1% of the spins' squared length, with the same weights.", "Spins at the conduction edge: the band's two branches lie 6.5 meV apart. The edge lies 0.114 Å⁻¹ from the zone-boundary point k = (0, 1, 0.5), where time reversal makes them meet, and 2.0 meV lower than the band there. Near that point they have no splitting that is linear in k, or one with a coefficient under 0.05 eV Å. The fit gives about 0.042, which is too small to be resolved here."]}, "run_times": {"this_property": ["r²SCAN+SOC single point with band energies (12 atoms, 100 k-points, with a search for the band edges over many further k-points): 13 s on 16 vCPUs (AMD EPYC)."]}}